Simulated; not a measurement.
{"formula": "La5Mg2Al", "space_group": "I4/mmm", "property": "orbital make-up of the electronic states", "method": {"name": "r²SCAN, with Löwdin's projections of the states", "program": "our DFT code", "known_error": "In our tests on 61 crystals, our DFT code and VASP agreed within 0.05 eV on a centre and 1 point on a share nine times in ten, but another choice of orbitals often changes a share by 10 to 60% of itself, and typically moves a centre by 0.1 eV, or by 0.3 for an early metal's d and 0.7 for a metal's p."}, "notes": ["Our DFT code projects the states on free atoms' orbitals, made orthogonal by Löwdin's method, and our own script averages over energy, so counts and shares are approximate.", "A shell's centre is the mean energy of the middle 80% of its filled states, over all its element's atoms, and its marks are the means around their 10% and 90% points. Its count includes its share of the bonds, so a formally empty shell has one too.", "Energies are from the Fermi level, and states are counted down to −12 eV, or −17 for La 5d and Al 3p. A shell may have gaps between its marks, so its centre is a mean and needn't be a level. Weight in a distant band can pull a mark far out, and the centre too.", "Densities of states are of both spins, and are converged to about 5%, except beside narrow peaks and in dips. Those at the Fermi level are averaged over about 0.1 eV, so beside a steep edge they take in its tail.", "The rest of the states lies in shells that aren't named, such as most elements' outer s, or in no orbital, as between the atoms. Most metals' empty p shells aren't projected on, so their neighbours' counts and shares take in part of that weight.", "The d shell of La is wide enough to take in part of the neighbours' states, so its weight in the filled states and at the Fermi level can be too high.", "The f shell of La is empty in the free atom, so its count is mixed in from other states, and its weight in the filled states and at the Fermi level depends much on the projection."], "caution": "The crystal's structure or ground state is in some doubt; see the notes after the results.", "values": {"filled_shells": {"La 5d": {"electrons_per_atom": 2.5, "centre_eV": -1.07, "lower_mark_eV": -2.9, "upper_mark_eV": -0.2}, "La 4f": {"electrons_per_atom": 0.1, "centre_eV": -0.65, "lower_mark_eV": -1.9, "upper_mark_eV": -0.1}, "Al 3p": {"electrons_per_atom": 2.2, "centre_eV": -1.23, "lower_mark_eV": -2.3, "upper_mark_eV": -0.3}}, "states_at_the_fermi_level_per_eV_per_atom": 1.12, "mean_states_per_eV_per_atom_in_ranges_from_the_fermi_level": {"−1.5 to 0 eV": 1.1, "−0.3 to 0 eV": 1.31, "0 to 0.3 eV": 1.1, "0 to 1.5 eV": 1.27}, "shares_at_the_fermi_level_percent": {"La 5d": 71, "Al 3p": 8, "La 4f": 7, "the rest": 13}, "states_at_the_fermi_level_per_eV_per_atom_of_its_element": {"La 5d": 1.28, "La 4f": 0.13, "Al 3p": 0.75}}, "structure": {"cell": {"a": 8.308, "c": 7.327}, "sites": [["La", "2a", 0, 0, 0], ["La", "8f", 0.25, 0.25, 0.25], ["Mg", "4c", 0, 0.5, 0], ["Al", "2b", 0, 0, 0.5]], "relaxed_in": "r²SCAN", "starting_structure": "a calculated one from the Alexandria database"}, "ground_state": {"method": "r²SCAN", "program": "our DFT code", "energy_above_hull_meV_per_atom": 97, "magnetic_order": "antiferromagnetic", "kind_of_order_is_decided_in_this_method": false}, "notes_on_the_results": {"notes": ["Within 1.5 eV of the Fermi level the density of states, per eV and atom and averaged over about 0.1 eV, is highest (1.67) at +1.35 eV. Within 1.5 eV of the Fermi level it is lowest (0.77) at −0.55 eV.", "The remaining notes are on the crystal's structure and ground state.", "The magnetic order is undecided, since the lowest states are too close to rank with confidence. DFT often gives a metal weak moments that the real one lacks, so this one's may not be real."]}, "run_times": {"this_property": ["Our DFT code, r²SCAN single point with density of states (16 atoms, 5×5×5 k-mesh, 576-point k-mesh for the density of states, spin-polarised): 79 s on 16 vCPUs (AMD EPYC)."]}}